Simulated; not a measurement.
{"formula": "Sc5Pt6Sn", "space_group": "Immm", "property": "electric field gradients and quadrupole couplings", "method": {"name": "r²SCAN", "program": "dft", "known_error": "These runs use's own PAW data, which differ from the ground state's."}, "notes": ["The gradients are for atoms at rest. Vzz is the tensor's principal value of largest size. A coupling is the size of eQVzz/h, for the isotope's tabulated quadrupole moment Q (Stone, IAEA, INDC(NDS)-0833, 2021). A site's number counts its element's sites in the structure's order.", "Spin–orbit coupling is left out, which can move the gradients at and beside Pt and Sn. In our tests it moved some heavy elements' by next to nothing, and Bi's in Bi₂Se₃ by over half."], "caution": "Some of these results are doubtful; see the notes after them.", "values": {"sites": {"Sc1": {"Vzz_1e21_V_per_m2": -3.69, "asymmetry": 0.13, "isotope": "45Sc", "quadrupole_coupling_size_MHz": 19.6, "highest_NQR_line_MHz": 4.2}, "Sc2": {"Vzz_1e21_V_per_m2": 1.53, "asymmetry": 0.39, "isotope": "45Sc", "quadrupole_coupling_size_MHz": 8.15, "highest_NQR_line_MHz": 1.72}, "Sc3": {"Vzz_1e21_V_per_m2": 0.31, "asymmetry": 0.22, "isotope": "45Sc", "quadrupole_coupling_size_MHz": 1.65, "highest_NQR_line_MHz": 0.352}, "Pt1": {"Vzz_1e21_V_per_m2": 8.29, "asymmetry": 0.36, "Vzz_axis": "along c"}, "Pt2": {"Vzz_1e21_V_per_m2": 3.81, "asymmetry": 0.59, "Vzz_axis": "at 37° to its shortest bond (to Sc)"}, "Sn": {"Vzz_1e21_V_per_m2": 4.22, "asymmetry": 0.44}}}, "structure": {"cell": {"a": 4.612, "b": 6.669, "c": 13.882}, "sites": [["Sc", "2a", 0, 0, 0], ["Sc", "4i", 0, 0, 0.3397], ["Sc", "4j", 0.5, 0, 0.1688], ["Pt", "4h", 0, 0.2729, 0.5], ["Pt", "8l", 0, 0.2418, 0.1739], ["Sn", "2d", 0.5, 0, 0.5]], "relaxed_in": "r²SCAN", "starting_structure": "a calculated one from the Alexandria database"}, "ground_state": {"method": "r²SCAN", "program": "dft", "energy_above_hull_meV_per_atom": 45, "magnetic_order": "none"}, "notes_on_the_results": {"notes": ["At Pt1, a coarser mesh of k-points changes the gradient by 14%.", "At Pt2, a coarser mesh of k-points changes the gradient by 16%.", "By Löwdin's projections in the DFT code, Pt1's d orbitals hold 9.07 electrons, and dxy + dx²−y² − (dxz + dyz)/2 − dz² is +0.01, with z along the axis of Vzz; Pt2's d orbitals hold 9.06 electrons, and dxy + dx²−y² − (dxz + dyz)/2 − dz² is 0.00, with z along the axis of Vzz. These counts move charge from anions to cations, so they compare only between sites with like neighbours, and to about 0.03 electron. A positive imbalance makes Vzz more positive, but uneven p orbitals, which aren't counted, often outweigh it.", "The gradient at Pt1 and Pt2 is what is left of large parts that cancel.", "At Sc1, Sc2, Sc3 and Sn, a coarser mesh of k-points may change the gradient by up to a quarter, or by 0.04 × 10²¹ V/m² where it is small.", "We haven't compared a gradient at Pt1 and Pt2 with measurement, so the known error doesn't cover it."]}, "run_times": {"this_property": ["r²SCAN single point with electric field gradients (12 atoms, 960 k-points): 87 s on 4 vCPUs (Intel Xeon).", "r²SCAN single point with electric field gradients on a coarser k-mesh as a check (12 atoms, 432 k-points): 80 s on 4 vCPUs (Intel Xeon).", "r²SCAN single point (12 atoms, 432 k-points): 13 s on 16 vCPUs (AMD EPYC).", "Together these used 15 vCPU-minutes."]}}